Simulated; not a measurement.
{"formula": "BaCrSe2F", "space_group": "P2_1/m", "property": "electric field gradients and quadrupole couplings", "method": {"name": "r²SCAN", "program": "dft", "known_error": "In our tests on 74 crystals, none a known magnet or with a U, 83 quadrupole couplings lay typically 10% from the measured ones, but small ones can be far off, and in four salts with nearly degenerate d orbitals Fe's Mössbauer splittings were mostly 1.6 to 3 times too large."}, "notes": ["The gradients are for atoms at rest. Vzz is the tensor's principal value of largest size. A coupling is the size of eQVzz/h, for the isotope's tabulated quadrupole moment Q (Stone, IAEA, INDC(NDS)-0833, 2021). A site's number counts its element's sites in the structure's order.", "The gradients are those of the magnetic state, whose order, uneven filling of the orbitals or slight distortion can give a site a gradient or an asymmetry that the structure's symmetry forbids. Where it makes a site's atoms differ, the largest is given. An NQR line leaves out the hyperfine field of that order, which would split it.", "The remaining notes are on the crystal's structure and ground state.", "r²SCAN can choose the wrong magnetic order, or give one to a crystal that really has none."], "caution": "The crystal's structure or ground state is in some doubt; see the notes after the results.", "structure": {"cell": {"a": 7.198, "b": 3.954, "c": 8.444, "beta": 106.55}, "sites": [["Ba", "2e", 0.1856, 0.25, 0.3118], ["Cr", "2e", 0.3298, 0.25, 0.8355], ["Se", "2e", 0.6629, 0.25, 0.3621], ["Se", "2e", 0.6896, 0.25, 0.9678], ["F", "2e", 0.0448, 0.25, 0.7544]], "relaxed_in": "r²SCAN", "starting_structure": "a calculated one from the Alexandria database"}, "values": {"sites": {"Ba": {"Vzz_1e21_V_per_m2": 7.7, "asymmetry": 0.11, "Vzz_axis": "along c", "isotope": "137Ba", "quadrupole_coupling_size_MHz": 43.9, "highest_NQR_line_MHz": 22.0}, "Cr": {"Vzz_1e21_V_per_m2": -1.82, "asymmetry": 0.49, "isotope": "53Cr", "quadrupole_coupling_size_MHz": 6.6, "highest_NQR_line_MHz": 3.43}, "Se1": {"Vzz_1e21_V_per_m2": -13.9, "asymmetry": 0.44}, "Se2": {"Vzz_1e21_V_per_m2": -3.9, "asymmetry": 0.64}, "F": {"Vzz_1e21_V_per_m2": 7.16, "asymmetry": 0.22}}}, "ground_state": {"method": "r²SCAN", "program": "dft", "energy_above_hull_meV_per_atom": 31, "magnetic_order": "ferromagnetic", "kind_of_order_is_decided_in_this_method": false}, "notes_on_the_results": {"notes": ["The remaining notes are on the crystal's structure and ground state.", "The magnetic order is undecided, since the lowest states are too close to rank with confidence.", "The gap depends on the order: in r²SCAN and on the same k-points, another state, with opposed spins and no net moment, has a gap that is 0.06 eV wider.", "Without a U, the gap in r²SCAN of a compound with moments on an open d shell can be several times too narrow."]}, "run_times": {"this_property": ["r²SCAN single point with electric field gradients (10 atoms, 168 k-points, spin-polarised): 18 s on 16 vCPUs (AMD EPYC)."]}}